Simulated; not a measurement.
{"formula": "CrSb3S8", "space_group": "R-3m", "property": "magnetic moments under pressure", "method": {"name": "r²SCAN+rVV10, from cells of slightly less and more volume with the shape and atoms relaxed, at 0 K", "program": "dft", "known_error": "In our tests of r²SCAN on three strongly magnetic metals, the net moment's fall with pressure was within 12% of the measured one in two of them, but three times too small in YFe₂, and in 29 crystals whose d ln m/d ln V was 1 or more, another meta-GGA found no magnetic order in half, and typically differed by a factor of two in the rest."}, "notes": ["Its molecules, chains or layers are only weakly bound to one another, so the modulus, and any slope per GPa, is rough.", "The values leave out spin–orbit coupling.", "The remaining notes are on the crystal's structure and ground state.", "Without a U, r²SCAN+rVV10 can turn an insulating sulfide or selenide with moments into a metal, as r²SCAN did GaV₄S₈ in our tests, though most such metals had no gap in HSE06 either.", "r²SCAN+rVV10 can give a metal moments that are too large, or that the real one lacks, and can choose the wrong order."], "structure": {"cell": {"a": 7.24, "c": 17.618}, "sites": [["Cr", "3a", 0, 0, 0], ["Sb", "9e", 0.5, 0, 0], ["S", "6c", 0, 0, 0.245], ["S", "18h", 0.1556, 0.8444, 0.0798]], "relaxed_in": "r²SCAN+rVV10", "starting_structure": "a calculated one from the Alexandria database"}, "values": {"log_moment_slope_with_log_volume": 0.27, "hydrostatic_bulk_modulus_GPa": 29.0}, "ground_state": {"method": "r²SCAN+rVV10", "program": "dft", "energy_above_hull_meV_per_atom": 46, "magnetic_order": "ferromagnetic"}, "notes_on_the_results": {"notes": ["With 2% less and more volume (steps of 0.02 in ln V), and the shape and atoms relaxed, in the same magnetic order, the pressure changes by +0.65 and −0.51 GPa, which is a bulk modulus of 29.0 GPa. Each 1% of volume changes a by 0.11% and c by 0.78%.", "The integral of the spin density's size, which is 0.31 μB per atom, changes by −0.56% when squeezed and by +0.53% when stretched, so d ln m/d ln V is 0.27. The net moment changes by +0.013 and −0.011 μB per formula unit."]}, "run_times": {"this_property": ["r²SCAN+rVV10 relaxation in a fixed cell, 5 runs (12 atoms, 7×7×7 k-mesh, spin-polarised): from 15 s (1 step) to 33 s (4 steps) on 16 vCPUs (AMD EPYC), summing to 1.9 min."]}}